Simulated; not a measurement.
{"formula": "CuTaN2", "space_group": "R-3m", "property": "Seebeck coefficient against doping and temperature", "of": {"carriers": "holes"}, "method": {"name": "Boltzmann equation at a constant relaxation time, on HSE06's bands with spin–orbit coupling, as our own script fitted them to its levels and r²SCAN's", "program": "The DFT code and BoltzTraP2 26.3.1", "known_error": "In our tests on 16 doped crystals with gaps under 1 eV in r²SCAN, it missed 66 measured coefficients by 20 μV/K in the median, and nine in ten by under 70."}, "notes": ["BoltzTraP2 interpolated the bands from 387 k-points that symmetry leaves distinct, and misses further points near the edges by about 1 meV.", "Each mass is that of one parabolic band with as many holes and the same conductivity or Seebeck coefficient.", "The values without an axis are for grains of all orientations side by side.", "While one sign of carrier conducts, the coefficient depends on how the relaxation time changes with energy, and not on its length. The second set of values has scattering in proportion to the density of states, which in doped crystals missed measurements by more, nearly always falling short, and sometimes had the wrong sign.", "Doping only moves the Fermi level in the static crystal's bands, which is crude at 10²¹ per cm³. Phonon drag and polarons are left out, and whether the crystal can be so doped or so heated isn't calculated."], "caution": "Some of these results are doubtful; see the notes after them.", "structure": {"cell": {"a": 3.139, "c": 17.389}, "sites": [["Cu", "3a", 0, 0, 0], ["Ta", "3b", 0, 0, 0.5], ["N", "6c", 0, 0, 0.1061]], "relaxed_in": "r²SCAN", "starting_structure": "a calculated one from the Materials Project"}, "values": {"net_doping_per_cm3": [1e+18, 1e+19, 1e+20, 1e+21], "seebeck_coefficient_microvolt_per_K": {"300 K": [361, 176, 83, 98], "600 K": [520, 333, 215, 159], "900 K": [689, 495, 326, 200]}, "seebeck_coefficient_with_scattering_by_density_of_states_microvolt_per_K": {"300 K": [306, 127, 11, -41], "600 K": [407, 215, 58, -37], "900 K": [504, 308, 129, 3]}, "seebeck_coefficient_by_axis_microvolt_per_K": {"a": {"300 K": [359, 174, 79, 93], "600 K": [511, 323, 204, 154], "900 K": [678, 484, 316, 197]}, "c": {"300 K": [369, 185, 96, 109], "600 K": [553, 366, 250, 169], "900 K": [722, 528, 352, 207]}}, "conductivity_over_relaxation_time_1e18_per_ohm_m_s": {"300 K": [0.079, 0.76, 6.4, 44], "600 K": [0.065, 0.63, 5.4, 38], "900 K": [0.046, 0.45, 4.2, 33]}, "conductivity_over_relaxation_time_by_axis_1e18_per_ohm_m_s": {"a": {"300 K": [0.095, 0.92, 7.4, 45], "600 K": [0.076, 0.74, 6.1, 40], "900 K": [0.051, 0.5, 4.6, 35]}, "c": {"300 K": [0.045, 0.45, 4.3, 41], "600 K": [0.043, 0.42, 4.0, 35], "900 K": [0.036, 0.36, 3.4, 31]}}, "undoped_seebeck_coefficient_microvolt_per_K": {"900 K": -120}, "undoped_seebeck_coefficient_with_scattering_by_density_of_states_microvolt_per_K": {"900 K": 568}, "undoped_seebeck_coefficient_by_axis_microvolt_per_K": {"a": {"900 K": -117}, "c": {"900 K": -128}}, "undoped_conductivity_over_relaxation_time_1e18_per_ohm_m_s": {"900 K": 0.0015}, "undoped_conductivity_over_relaxation_time_by_axis_1e18_per_ohm_m_s": {"a": {"900 K": 0.0017}, "c": {"900 K": 0.0012}}, "undoped_carriers_of_each_sign_per_cm3": {"900 K": 1.5e+16}, "fermi_level_below_the_valence_band_top_eV": {"300 K": [-0.04, 0.03, 0.18, 0.33], "600 K": [-0.16, -0.03, 0.12, 0.29], "900 K": [-0.34, -0.16, 0.03, 0.24]}, "conductivity_mass_in_electron_masses": {"300 K": [0.36, 0.37, 0.44, 0.64], "600 K": [0.43, 0.45, 0.52, 0.74], "900 K": [0.62, 0.62, 0.67, 0.84]}, "seebeck_mass_in_electron_masses": {"300 K": [0.36, 0.36, 0.62, 3.5], "600 K": [0.61, 0.66, 1.2, 3.3], "900 K": [1.5, 1.6, 1.9, 3.2]}, "highest_power_factor_over_relaxation_time_1e10_W_per_m_K2_s": {"300 K": 42, "600 K": 96, "900 K": 130}, "doping_at_that_power_factor_per_cm3": {"300 K": 1e+21, "600 K": 1e+21, "900 K": 1e+21}, "seebeck_coefficient_at_that_power_factor_microvolt_per_K": {"300 K": 98, "600 K": 159, "900 K": 200}, "with_a_coefficient_of_at_least_100_microvolt_per_K": {"highest_power_factor_over_relaxation_time_1e10_W_per_m_K2_s": {"300 K": 42}, "doping_at_that_power_factor_per_cm3": {"300 K": 9e+20}, "seebeck_coefficient_at_that_power_factor_microvolt_per_K": {"300 K": 101}}, "gap_of_these_bands_eV": 1.45}, "ground_state": {"method": "r²SCAN", "program": "dft", "energy_above_hull_meV_per_atom": 149, "magnetic_order": "none"}, "notes_on_the_results": {"notes": ["The bands are r²SCAN's, corrected by a fit to HSE06's own levels at 74 k-points. Near the edges the fit misses a point that is left out of it by about 4 meV, on average.", "The bands have a gap of 1.45 eV, against a gap of 0.68 eV in r²SCAN with spin–orbit coupling.", "Within 0.3 eV of their top, the valence bands have maxima at the zone-boundary point k = (0, 0, 1.5) (one valley), at the zone-boundary point k = (0, 0, 1.5) (one valley, 0.19 eV lower) and at the zone-boundary point k = (0.5, 0, 0.5) (3 valleys, 0.28 eV lower). Here k is in the reciprocal axes of the conventional cell. Valleys with a barrier of under 15 meV between them count as one.", "The undoped values hang on the gap, and the coefficient above all on the assumption that electrons and holes have the same relaxation time. At 900 K the two sets disagree even in its sign, so the bands alone don't settle it. At 900 K they hold only for a perfect crystal, since a real one's defects can outnumber so few carriers. At 300 and 600 K the gap is too wide for the sums to give them.", "The highest power factor is sought among the dopings of 10¹⁷ to 10²¹ per cm³ that give the coefficient the carriers' own sign, and leave the Fermi level within 0.5 eV of the gap. At 300, 600 and 900 K it is still rising at one of those limits. At 300 K its coefficient is under 100 μV/K in size, so the carriers' own conduction of heat would leave a poor thermoelectric.", "The remaining notes are on the crystal's structure and ground state.", "At its size, the gap in r²SCAN is typically 20 to 40% too narrow, by our tests, and can be under half the real one."]}, "run_times": {"this_property": ["r²SCAN+SOC single point with band energies, 6 runs (4 atoms, 400 k-points): from 7 s (bands at 40 k-points) to 21 s (bands at 137 k-points) on 4 vCPUs (AMD EPYC), summing to 86 s.", "Gaussian-process model of a hybrid's correction to the bands, 3 runs: 1 to 2 s each on 4 vCPUs (AMD EPYC), summing to 4 s.", "HSE06+SOC single point with band energies, 2 runs (4 atoms, 196 k-points, light settings): 32 s (bands at 26 k-points) and 39 s (bands at 20 k-points) on 16 vCPUs (AMD EPYC).", "BoltzTraP2, band interpolation and Boltzmann transport (4 atoms, 4 bands, 387 irreducible k-points): 11 s on 4 vCPUs (AMD EPYC).", "BoltzTraP2, band interpolation and search for valleys (4 atoms, 4 bands, 387 irreducible k-points): 8 s on 4 vCPUs (AMD EPYC).", "Together these used 26 vCPU-minutes."]}}